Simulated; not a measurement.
{"formula": "Mn3Al5", "space_group": "I4/mmm", "property": "magnetic ground state among collinear orders", "method": {"name": "r²SCAN", "program": "dft", "known_error": "On metals of V to Ni other than oxides and halides in our tests, it told rightly whether a magnet has a net moment or is an antiferromagnet in 82 of 96, made strong magnets' net moments 14% too large on average, and gave moments to 13 of 22 that have no magnetic order. Its competing phases and elements may have used one too. Put on one zero, their energies agreed within 0.13 meV per atom in nine of ten, but about one magnetic run in fifty ended in another state."}, "notes": ["The moments are spins alone, and a site's is that within a sphere whose radius is about 0.4 of its atom's shortest bond.", "A label such as Mn1 counts that element's sites, in the structure's order.", "Moments that are too large can reverse the polarisation's sign, as they do in iron.", "In our tests r²SCAN made most magnetic metals' net moments too large, a few by over half. A weak moment can be several times too large, and even a large one may not be real.", "r²SCAN's large moments on Mn made several metals' volumes over 5% too large in our tests."], "caution": "Some of these results are doubtful; see the notes after them.", "values": {"magnetic_order": "ferrimagnetic", "kind_of_order_is_decided_in_this_method": true, "net_moment_μB_per_formula_unit": 2.79, "magnetisation_T": 0.29, "site_moments_μB": {"Mn1": -3.16, "Mn2": 2.95, "Al1": 0.08}, "spin_polarisation_at_fermi_level_percent": -24, "list_of_orders": [{"order": "the ground state's order (spins opposed in none of the Mn2–Mn2 pairs at 2.71 Å, all of the Mn1–Mn2 pairs at 3.75 Å and none of the Mn1–Mn1 pairs at 3.83 Å)", "energy_meV_per_magnetic_atom": -9.5}, {"order": "parallel spins", "energy_meV_per_magnetic_atom": 0}, {"order": "spins opposed in all of the Mn2–Mn2 pairs at 2.71 Å, none of the Mn1–Mn2 pairs at 3.75 Å and none of the Mn1–Mn1 pairs at 3.83 Å", "energy_meV_per_magnetic_atom": 79}]}, "structure": {"cell": {"a": 3.879, "c": 14.979}, "sites": [["Mn", "2a", 0, 0, 0], ["Mn", "4e", 0, 0, 0.2495], ["Al", "2b", 0, 0, 0.5], ["Al", "8g", 0, 0.5, 0.1312]], "relaxed_in": "r²SCAN", "starting_structure": "a calculated one from the Alexandria database"}, "ground_state": {"method": "r²SCAN", "program": "dft", "energy_above_hull_meV_per_atom": 0}, "notes_on_the_results": {"notes": ["By their coarse meshes of k-points, the list's energies can be several meV off.", "The polarisation is averaged over about 0.1 eV, and is negative since it favours the minority spin.", "Spins are parallel out to 2.74 Å, and opposed in all of the Mn1–Mn2 pairs at 3.74 Å and in none of the Mn1–Mn1 pairs at 3.88 Å.", "This is the lowest state found from nine collinear starts. The list's distances and energies, per Mn, are from rougher runs with fewer k-points, on the structure relaxed from parallel spins. With the two compared states relaxed and with the full k-points, this state lies 41 meV per Mn below parallel spins. The list leaves out further states, from +85 up.", "By our own fit to the orders' energies, the couplings compete. So a non-collinear order, which this search leaves out, may be lower.", "This order ends lower than in the list, after a relaxation that strains the crystal by up to 2.1% and shifts atoms by up to 0.06 Å."]}}